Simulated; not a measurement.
{"series": "The Σ65 (810)[001] symmetric tilt boundary in fcc crystals", "what_changes": "the crystal", "about": "These values are gathered from the members' own records, and the series may have further members that aren't given here. A pair of members is compared in the methods that have both. The methods disagree on it if two put it in opposite orders, each by more than any stated margin, and it's otherwise too close to tell if one is within that margin. Signs are counted likewise. A percentage is null where the mean size is within the margin. Agreement between methods doesn't show that they're right.", "quantities": [{"quantity": "the boundary's energy, in J/m²", "methods_and_checks": ["DFT at 0 K in the DFT code, on the lowest form that a search with potentials found, but for any that was set aside. r²SCAN relaxed it, and PBEsol and RPBE are single points, scaled to their own bulk volumes. The parted faces keep the boundary's repeat, with no larger reconstruction, and may keep part of the boundary. This sort missed its lab check, of clean boundaries in metals. The median of three of our higher-energy boundaries stood for a polycrystal. The energies were measured hot, and ours are at 0 K. Works of separation are unchecked."], "members": [{"member": "Al", "r²SCAN": 0.589, "PBEsol": 0.505, "RPBE": 0.448}, {"member": "Cu", "note": "Few or none of the search's random starts led straight to this form, so a lower one may well exist. The grains are distorted even in their middles (an atom's neighbours lie up to 0.15 Å from their places), so the two boundaries interact. ", "r²SCAN": 0.783, "PBEsol": 0.82, "RPBE": 0.647}, {"member": "Ir", "r²SCAN": 1.886, "PBEsol": 2.031, "RPBE": 1.717}, {"member": "Rh", "r²SCAN": 1.513, "PBEsol": 1.657, "RPBE": 1.356}], "agreement": {"margin": 0.02, "all methods": {"on_each_member's_sign": {"agree": 4, "disagree": 0}, "on_each_pair's_order": {"agree": 6, "disagree": 0}}, "PBEsol against r²SCAN": {"on_each_member's_sign": {"agree": 4, "disagree": 0}, "on_each_pair's_order": {"agree": 6, "disagree": 0}, "mean_difference": 0.0605, "mean_absolute_difference_as_percent_of_the_mean_size": 8.6, "mean_absolute_difference_in_changes_between_members_as_percent_of_their_mean_size": 17.2}, "RPBE against r²SCAN": {"on_each_member's_sign": {"agree": 4, "disagree": 0}, "on_each_pair's_order": {"agree": 6, "disagree": 0}, "mean_difference": -0.151, "mean_absolute_difference_as_percent_of_the_mean_size": 12.6, "mean_absolute_difference_in_changes_between_members_as_percent_of_their_mean_size": 2.5}}}, {"quantity": "the work of separation, in J/m²", "methods_and_checks": ["DFT at 0 K in the DFT code, on the lowest form that a search with potentials found, but for any that was set aside. r²SCAN relaxed it, and PBEsol and RPBE are single points, scaled to their own bulk volumes. The parted faces keep the boundary's repeat, with no larger reconstruction, and may keep part of the boundary. This sort missed its lab check, of clean boundaries in metals. The median of three of our higher-energy boundaries stood for a polycrystal. The energies were measured hot, and ours are at 0 K. Works of separation are unchecked."], "members": [{"member": "Al", "r²SCAN": 1.65, "PBEsol": 1.78, "RPBE": 1.36}, {"member": "Cu", "note": "Few or none of the search's random starts led straight to this form, so a lower one may well exist. The grains are distorted even in their middles (an atom's neighbours lie up to 0.15 Å from their places), so the two boundaries interact. ", "r²SCAN": 2.89, "PBEsol": 3.03, "RPBE": 2.01}, {"member": "Ir", "r²SCAN": 4.64, "PBEsol": 4.84, "RPBE": 3.75}, {"member": "Rh", "r²SCAN": 3.96, "PBEsol": 4.23, "RPBE": 3.08}], "agreement": {"margin": 0.04, "all methods": {"on_each_member's_sign": {"agree": 4, "disagree": 0}, "on_each_pair's_order": {"agree": 6, "disagree": 0}}, "PBEsol against r²SCAN": {"on_each_member's_sign": {"agree": 4, "disagree": 0}, "on_each_pair's_order": {"agree": 6, "disagree": 0}, "mean_difference": 0.185, "mean_absolute_difference_as_percent_of_the_mean_size": 5.6, "mean_absolute_difference_in_changes_between_members_as_percent_of_their_mean_size": 4.8}, "RPBE against r²SCAN": {"on_each_member's_sign": {"agree": 4, "disagree": 0}, "on_each_pair's_order": {"agree": 6, "disagree": 0}, "mean_difference": -0.735, "mean_absolute_difference_as_percent_of_the_mean_size": 22.4, "mean_absolute_difference_in_changes_between_members_as_percent_of_their_mean_size": 17.9}}}, {"quantity": "the excess volume, in Å³/Å²", "methods_and_checks": ["DFT at 0 K in the DFT code, on the lowest form that a search with potentials found, but for any that was set aside. r²SCAN relaxed it, and PBEsol and RPBE are single points, scaled to their own bulk volumes. The parted faces keep the boundary's repeat, with no larger reconstruction, and may keep part of the boundary. This sort missed its lab check, of clean boundaries in metals. The median of three of our higher-energy boundaries stood for a polycrystal. The energies were measured hot, and ours are at 0 K. Works of separation are unchecked."], "members": [{"member": "Al", "r²SCAN": 0.3}, {"member": "Cu", "note": "Few or none of the search's random starts led straight to this form, so a lower one may well exist. The grains are distorted even in their middles (an atom's neighbours lie up to 0.15 Å from their places), so the two boundaries interact. ", "r²SCAN": 0.14}, {"member": "Ir", "r²SCAN": 0.35}, {"member": "Rh", "r²SCAN": 0.27}]}]}